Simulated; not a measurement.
{"formula": "LiTaO3", "space_group": "Pnma", "property": "infrared spectrum", "method": {"name": "r²SCAN, from the harmonic vibrations at Γ and the Born charges", "program": "dft", "known_error": "In our tests of r²SCAN on 200 measured infrared and Raman lines of 41 crystals, half of the frequencies were within 1.6% and nine in ten within 7%, soft ones worst, but no intensity was compared with a measurement."}, "notes": ["By symmetry, the optical modes are 7Ag + 5B1g + 7B2g + 5B3g, seen in Raman spectra alone; 9B1u + 7B2u + 9B3u, seen in infrared spectra alone; and 8Au, seen in neither.", "The lines are at their harmonic, transverse frequencies, and a negative one is imaginary. Stability away from Γ wasn't calculated. Only some are described one by one, mostly the strongest. Intensities are areas, averaged over directions and for a mole of the formula as it's written. A relative one has the largest as 100, and is null where symmetry forbids the line. Brackets give the direction of the field that is absorbed. Only the main shares of the kinetic energy are given. A line with no motion named may still stretch bonds.", "The values leave out spin–orbit coupling.", "The remaining notes are on the crystal's structure and ground state.", "In a wide-gap oxide of Ti, V, Nb, Ta, Mo or W, the gap in r²SCAN is typically 0 to 15% below the measured edge of absorption, by our tests."], "caution": "Some of these results are doubtful; see the notes after them.", "structure": {"cell": {"a": 5.076, "b": 8.498, "c": 4.701}, "sites": [["Li", "4a", 0, 0, 0], ["Ta", "4c", 0.0565, 0.25, 0.4431], ["O", "4c", 0.3918, 0.25, 0.6924], ["O", "8d", 0.2022, 0.6023, 0.7068]], "relaxed_in": "r²SCAN", "starting_structure": "a calculated one from the Materials Project"}, "values": {"infrared_active_lines": 25, "strongest_line_cm-1": null, "as_calculated_for_the_unstable_structure": {"strongest_line_cm-1": 202, "its_intensity_km_per_mol": 719, "total_intensity_km_per_mol": 5346, "highest_polar_longitudinal_frequency_cm-1": 897, "lines": [{"frequency_cm-1": -46, "symmetry": "Au", "relative_intensity": null, "raman_active": false, "kinetic_energy": "Li 67%, O 33%"}, {"frequency_cm-1": 202, "symmetry": "B3u (∥ a)", "relative_intensity": 100, "raman_active": false, "kinetic_energy": "O 59%, Li 29%"}, {"frequency_cm-1": 320, "symmetry": "B1u (∥ c)", "relative_intensity": 81, "raman_active": false, "kinetic_energy": "O 64%, Ta 26%"}, {"frequency_cm-1": 362, "symmetry": "B3u (∥ a)", "relative_intensity": 43, "raman_active": false, "kinetic_energy": "O 87%", "motion": "stretches Ta–O"}, {"frequency_cm-1": 547, "symmetry": "B2u (∥ b)", "relative_intensity": 65, "raman_active": false, "kinetic_energy": "O 86%", "motion": "stretches Ta–O"}, {"frequency_cm-1": 554, "symmetry": "B1u (∥ c)", "relative_intensity": 53, "raman_active": false, "kinetic_energy": "O 71%, Li 26%", "motion": "stretches Ta–O"}, {"frequency_cm-1": 582, "symmetry": "B3u (∥ a)", "relative_intensity": 44, "raman_active": false, "kinetic_energy": "Li 72%, O 27%", "motion": "stretches Li–O"}, {"frequency_cm-1": 628, "symmetry": "B3u (∥ a)", "relative_intensity": 46, "raman_active": false, "kinetic_energy": "O 93%", "motion": "stretches Ta–O"}, {"frequency_cm-1": 663, "symmetry": "B1u (∥ c)", "relative_intensity": 65, "raman_active": false, "kinetic_energy": "O 98%", "motion": "stretches Ta–O"}, {"frequency_cm-1": 830, "symmetry": "B1u (∥ c)", "relative_intensity": 21, "raman_active": false, "kinetic_energy": "O 99%", "motion": "stretches Ta–O"}], "all_absorbing_lines_cm-1": [50, 161, 183, 202, 227, 244, 263, 305, 320, 362, 363, 412, 434, 438, 442, 508, 547, 554, 579, 582, 603, 628, 663, 728, 830], "their_relative_intensities": [24, 10, 40, 100, 2, 17, 32, 5, 81, 43, 2, 1, 17, 19, 42, 0, 65, 53, 3, 44, 8, 46, 65, 4, 21]}}, "ground_state": {"method": "r²SCAN", "program": "dft", "energy_above_hull_meV_per_atom": 111, "magnetic_order": "none"}, "notes_on_the_results": {"notes": ["The second strongest line, at 320 cm⁻¹, is 81% as strong as the strongest, so a small error could make them change places. No line or strength counts as a value, since the structure is unstable.", "The Born charges, as means over directions and each element's atoms, are 1.11 for Li, 6.09 for Ta and −2.40 for O.", "An imaginary frequency means that in r²SCAN the crystal would distort along that vibration. Moving the atoms along the vibration at 46i cm⁻¹ would lower the space group to P2_12_12_1.", "The polar mode at 50 cm⁻¹ is so soft that a small error in the forces would move it far.", "The remaining notes are on the crystal's structure and ground state.", "The crystal lies 111 meV per atom above another structure of this formula, a measured one (COD 2101846) in space group R3c."]}, "run_times": {"this_property": ["r²SCAN DFPT Γ-point phonons, permittivity and Born charges with their ground state (20 atoms, 48 k-points, 192-point k-mesh for the field's response in a reduced basis): 4.5 min on 16 vCPUs (AMD EPYC)."]}}